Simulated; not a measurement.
{"formula": "WGa12Al6", "space_group": "R-3", "property": "electric field gradients and quadrupole couplings", "method": {"name": "r²SCAN", "program": "dft", "known_error": "In our tests on 74 crystals, 83 quadrupole couplings of various elements lay typically 10% from the measured ones, and within 25% four times in five, though small ones can be far off."}, "notes": ["The gradients are for atoms at rest. Vzz is the tensor's principal value of largest size. A coupling is the size of eQVzz/h, for the isotope's tabulated quadrupole moment Q (Stone, IAEA, INDC(NDS)-0833, 2021). A site's number counts its element's sites in the structure's order.", "Spin–orbit coupling is left out, which can move the gradients at and beside W. In our tests it moved some heavy elements' by next to nothing, and Bi's in Bi₂Se₃ by over half.", "We haven't compared a gradient at W with measurement, so the known error doesn't cover it."], "caution": "Some of these results are doubtful; see the notes after them.", "structure": {"cell": {"a": 8.906, "c": 14.651}, "sites": [["W", "3a", 0, 0, 0], ["Ga", "18f", 0.018, 0.1835, 0.8436], ["Ga", "18f", 0.1043, 0.5418, 0.0892], ["Al", "18f", 0.0209, 0.4874, 0.3459]], "relaxed_in": "r²SCAN", "starting_structure": "a calculated one from the Alexandria database"}, "values": {"sites": {"W": {"Vzz_1e21_V_per_m2": 14.2, "asymmetry": 0.0}, "Ga1": {"Vzz_1e21_V_per_m2": -8.24, "asymmetry": 0.73, "isotope": "69Ga", "quadrupole_coupling_size_MHz": 34.1, "highest_NQR_line_MHz": 18.5}, "Ga2": {"Vzz_1e21_V_per_m2": 5.61, "asymmetry": 0.53, "isotope": "69Ga", "quadrupole_coupling_size_MHz": 23.2, "highest_NQR_line_MHz": 12.1}, "Al": {"Vzz_1e21_V_per_m2": -2.08, "asymmetry": 0.07, "Vzz_axis": "at 33° to its shortest bond (to Ga)", "isotope": "27Al", "quadrupole_coupling_size_MHz": 7.36, "highest_NQR_line_MHz": 2.2}}}, "ground_state": {"method": "r²SCAN", "program": "dft", "energy_above_hull_meV_per_atom": 122, "magnetic_order": "none"}, "notes_on_the_results": {"notes": ["Among the atoms of Al, Vzz lies along 3 different directions.", "By Löwdin's projections, Al's p orbital along the axis of Vzz holds 0.73 electrons, and the two across it 0.62 each on average. These counts move charge from anions to cations, so they compare only between sites with like neighbours, and to about 0.03 electron. In our tests an imbalance of under 0.2 electron followed the gradient poorly.", "At W, Ga1 and Ga2, a coarser mesh of k-points may change the gradient by up to a quarter, or by 0.04 × 10²¹ V/m² where it is small."]}, "run_times": {"this_property": ["r²SCAN single point with electric field gradients, 2 runs (19 atoms): 18 s (7×7×7 k-mesh) and 30 s (640 k-points) on 16 vCPUs (Intel Xeon).", "r²SCAN single point (19 atoms, 7×7×7 k-mesh): 30 s on 16 vCPUs (Intel Xeon).", "Together these used 21 vCPU-minutes."]}}